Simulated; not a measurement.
{"formula": "Zr5Ru4Cu", "space_group": "P4/mmm", "property": "plasma frequency and Fermi velocity", "method": {"name": "r²SCAN", "program": "The DFT code and BoltzTraP2 26.3.1", "known_error": "In our tests on 28 metals, its plasma frequencies missed the measured ones by 13% in the median and were mostly too high, most of all in the magnets Fe and FeSn, at 1.7 and 2.6 times the measured."}, "notes": ["BoltzTraP2 interpolated the bands from 795 irreducible k-points. The sums over the Fermi surface are at 300 K, without spin–orbit coupling. The plasma frequency is Drude's, unscreened. All electrons are taken to have one mean free path λ, which isn't calculated. Correlations that make electrons heavier are left out."], "values": {"plasma_frequency_eV": 3.92, "rms_fermi_velocity_1e5_m_per_s": 5.06, "resistivity_times_mean_free_path_1e-16_ohm_m2": 17.8, "lowest_plasma_frequency_eV": 2.9, "highest_plasma_frequency_eV": 4.34, "resistivity_times_mean_free_path_along_best_axis_1e-16_ohm_m2": 14.6, "resistivity_times_mean_free_path_along_worst_axis_1e-16_ohm_m2": 31.7}, "structure": {"cell": {"a": 3.246, "c": 16.436}, "sites": [["Zr", "1a", 0, 0, 0], ["Zr", "2g", 0, 0, 0.1995], ["Zr", "2g", 0, 0, 0.3992], ["Ru", "2h", 0.5, 0.5, 0.0996], ["Ru", "2h", 0.5, 0.5, 0.2991], ["Cu", "1d", 0.5, 0.5, 0.5]], "relaxed_in": "r²SCAN", "starting_structure": "a calculated one from the Alexandria database"}, "ground_state": {"method": "r²SCAN", "program": "dft", "energy_above_hull_meV_per_atom": 16, "magnetic_order": "none"}, "notes_on_the_results": {"notes": ["The plasma frequency is 4.34 eV in the ab plane and 2.90 along c, with a root mean square of 3.92. On their own k-mesh, these sums have 0.40 states per eV and atom at the Fermi level.", "The resistivity times λ is 14.6 × 10⁻¹⁶ Ω m² in the ab plane and 31.7 along c, with a harmonic mean of 17.8."]}, "run_times": {"this_property": ["r²SCAN single point with band energies (10 atoms, 288 k-points, bands at 56 k-points): 17 s on 4 vCPUs (AMD EPYC).", "r²SCAN single point with band energies, 6 runs (10 atoms, 288 k-points): from 12 s (bands at 128 k-points) to 24 s (bands at 320 k-points) on 16 vCPUs (AMD EPYC), summing to 1.9 min.", "BoltzTraP2, band interpolation and Boltzmann transport, 4 runs (10 atoms, 9 bands): from 3 s (56 irreducible k-points) to 8 s (795 irreducible k-points) on 4 vCPUs (AMD EPYC), summing to 20 s.", "Together these used 32 vCPU-minutes."]}}